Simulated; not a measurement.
{"formula": "Zr2NbTe4", "space_group": "C2/m", "property": "electric field gradients and quadrupole couplings", "method": {"name": "r²SCAN+rVV10", "program": "dft", "known_error": "In our tests on 74 crystals, none a known magnet or with a U, 83 quadrupole couplings lay typically 10% from the measured ones, but small ones can be far off, and in four salts with nearly degenerate d orbitals Fe's Mössbauer splittings were mostly 1.6 to 3 times too large."}, "notes": ["The gradients are for atoms at rest. Vzz is the tensor's principal value of largest size. A coupling is the size of eQVzz/h, for the isotope's tabulated quadrupole moment Q (Stone, IAEA, INDC(NDS)-0833, 2021). A site's number counts its element's sites in the structure's order.", "Spin–orbit coupling is left out, which can move the gradients at and beside Te. In our tests it moved some heavy elements' by next to nothing, and Bi's in Bi₂Se₃ by over half.", "The gradients are those of the magnetic state, whose order, uneven filling of the orbitals or slight distortion can give a site a gradient or an asymmetry that the structure's symmetry forbids. Where it makes a site's atoms differ, the largest is given. An NQR line leaves out the hyperfine field of that order, which would split it.", "The remaining notes are on the crystal's structure and ground state.", "r²SCAN+rVV10 can give a metal moments that are too large, or that the real one lacks, and can choose the wrong order."], "caution": "Some of these results are doubtful; see the notes after them.", "structure": {"cell": {"a": 15.111, "b": 3.878, "c": 7.141, "beta": 117.14}, "sites": [["Zr", "4i", 0.2511, 0, 0.2907], ["Nb", "2a", 0, 0, 0], ["Te", "4i", 0.1055, 0, 0.4437], ["Te", "4i", 0.3697, 0, 0.0423]], "relaxed_in": "r²SCAN+rVV10", "starting_structure": "a calculated one from the Alexandria database"}, "values": {"sites": {"Zr": {"Vzz_1e21_V_per_m2": -4.96, "asymmetry": 0.1, "isotope": "91Zr", "quadrupole_coupling_size_MHz": 21.1, "highest_NQR_line_MHz": 6.32}, "Nb": {"Vzz_1e21_V_per_m2": -3.3, "asymmetry": 0.96, "Vzz_axis": "at 40° to its shortest bond (to Te)", "isotope": "93Nb", "quadrupole_coupling_size_MHz": 25.5, "highest_NQR_line_MHz": 3.91}, "Te1": {"Vzz_1e21_V_per_m2": -4.78, "asymmetry": 0.44}, "Te2": {"Vzz_1e21_V_per_m2": -5.32, "asymmetry": 0.62}}}, "ground_state": {"method": "r²SCAN+rVV10", "program": "dft", "energy_above_hull_meV_per_atom": 58, "magnetic_order": "antiferromagnetic"}, "notes_on_the_results": {"notes": ["By Löwdin's projections, Nb's d orbitals hold 4.39 electrons, and dxy + dx²−y² − (dxz + dyz)/2 − dz² is −0.03, with z along the axis of Vzz. These counts move charge from anions to cations, so they compare only between sites with like neighbours, and to about 0.03 electron. A positive imbalance makes Vzz more positive, but uneven p orbitals, which aren't counted, often outweigh it.", "At Zr, Te1 and Te2, a coarser mesh of k-points may change the gradient by up to a quarter, or by 0.04 × 10²¹ V/m² where it is small.", "Where the asymmetry is near 1, Vzz's sign and axis say little.", "The remaining notes are on the crystal's structure and ground state.", "In its magnetic order, a distortion shifts atoms by up to 0.01 Å, which is averaged out in the structure that is given."]}, "run_times": {"this_property": ["r²SCAN+rVV10 single point with electric field gradients, 2 runs (14 atoms, spin-polarised): 2.1 min (294 k-points) and 3.0 min (8×8×8 k-mesh) on 16 vCPUs (Intel Xeon).", "r²SCAN+rVV10 single point (14 atoms, 320 k-points, spin-polarised): 78 s on 16 vCPUs (AMD EPYC).", "Together these used 1.7 vCPU-hours."]}}